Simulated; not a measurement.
{"formula": "Ba6SrZr(BO3)6", "space_group": "R-3", "property": "point defect", "of": {"defect": "La on Sr's site"}, "method": {"name": "r²SCAN supercell at one k-point, searched from several starting structures in PBEsol, corrected for its size, and set against HSE06's band edges", "program": "VASP 6.6.1, with our DFT code for the band edges and the permittivity, and pydefect 0.10.1 for the correction"}, "notes": ["Charges from +1 to −1 were calculated, in a supercell of 64 atoms whose images lie 9.9 Å apart. There, at one mean-value k-point, away from Γ, VASP relaxed ten defect structures with PBEsol, and then, with r²SCAN, the best at each charge that the defect held. A relaxation stops, often at its first step in the second functional, once it is predicted to gain under 4 meV more in the first or 8 meV in the second, and that gain is counted. One that runs out of steps may have up to 50 meV left. The size correction (after Kumagai and Oba) uses a static permittivity of 11.6 to 12.1 by axis.", "Where La has a partly filled d or f shell, its levels are less sure, since r²SCAN misplaces such a shell.", "The remaining notes are on the crystal's structure and ground state.", "The gap in r²SCAN is typically 20 to 30% too narrow, by our tests."], "caution": "Some of these results are doubtful; see the notes after them.", "structure": {"cell": {"a": 12.982, "c": 9.627}, "sites": [["Ba", "18f", 0.0371, 0.4678, 0.3092], ["Sr", "3a", 0, 0, 0], ["Zr", "3b", 0, 0, 0.5], ["B", "18f", 0.0596, 0.1925, 0.2433], ["O", "18f", 0.0092, 0.2575, 0.1995], ["O", "18f", 0.0377, 0.8692, 0.1605], ["O", "18f", 0.0423, 0.1517, 0.3822]], "relaxed_in": "r²SCAN", "starting_structure": "a calculated one from the Materials Cloud three-dimensional crystals database, as copied in the data set Massive Atomic Diversity"}, "values": {"host_band_gap_eV": 5.88, "stable_charges": [1, 0], "further_charges_may_be_stable": true, "transition_levels": [{"charges": "+1/0", "above_valence_band_eV": 4.46, "below_conduction_band_eV": 1.42, "kind": "electron localised at the defect"}], "formation_energy_with_fermi_level_at_valence_band_top_eV": {"+1": -3.85, "0": 0.61, "-1": 7.04}, "formation_energy_with_fermi_level_in_mid_gap_eV": -0.91, "growth_for_these_energies": {"favours_the_defect": "most", "chemical_potentials_from_elements_at_0_K_eV": {"La": -2.7, "Sr": -2.14}, "in_equilibrium_with": ["solid Ba₇Zr(BO₃)₆ (structure by analogy)", "solid ZrB₂ from the Materials Project", "solid Ba₃(BO₃)₂ from our own calculations", "solid LaBO₃ from the Materials Project", "solid BaZrO₃ from the Materials Project"]}, "unpaired_electrons": {"+1": 0, "0": 1}, "capture_of_a_carrier": {"charge_before": 0, "captures": "hole", "zero_phonon_line_eV": 4.46, "relaxation_energy_eV": 1.17, "mean_phonon_energy_meV": 80, "huang_rhys_factor": 14.6, "classical_barrier_to_nonradiative_capture_eV": 2.31, "emission_peak_if_radiative_eV": 3.29, "emission_width_at_300_K_eV": 0.75}}, "ground_state": {"method": "r²SCAN", "program": "our DFT code", "energy_above_hull_meV_per_atom": 0, "magnetic_order": "none"}, "notes_on_the_results": {"notes": ["Aligned by the mean electrostatic potential, HSE06's valence-band top lies 0.82 eV below r²SCAN's, and its conduction-band bottom 0.39 eV above r²SCAN's, whose gap is 4.66 eV with the supercell's settings. Unless it is said below, a deep level stays put while those edges move, so its depth changes by that edge's shift.", "At the level (+1/0) the electron is localised on a single Zr (one with 6 O neighbours). Its energy is taken from the orbital that it fills, in the distorted cell with that orbital empty, since r²SCAN would spread it out, and moves with the conduction-band bottom from r²SCAN to HSE06. It isn't known whether the defect can turn negative, since no starting structure put a second electron into the first one's distortion.", "At a charge of +1, it has 6 O at 2.42 Å, where Sr had 6 O at 2.52 Å. At a charge of 0 the defect has the localised electron. 84% of its orbital is on one Zr. The Zr's 6 bonds to O, of 2.09 Å, lengthen by between 0.02 and 0.14 Å.", "At a charge of 0 the defect can capture a hole from the valence-band top, which frees 4.46 eV. The atoms then move, by 2.5 amu^½ Å in mass-weighted distance, and give 1.17 eV to phonons, so the emission peaks at 3.29 eV. Of that relaxation, 0.37 eV is the correction for the cell's size, mostly for the ions' polarisation beyond it. The motion and its forces are only those within the cell. By the forces that set off that motion, the phonons' mean energy is 80 meV, and so the Huang–Rhys factor is 15. That makes the band 0.72 eV wide at half its height in the cold, and 0.75 eV at 300 K. The two states' parabolas cross 2.3 eV up, which is the classical barrier to capture without light. Any error in HSE06's gap passes into these energies. Stiff modes rule the phonons' mean energy, so the Huang–Rhys factor is a lower bound. The hole is taken from its band's edge, though by this method it first traps itself in this crystal, by 0.92 eV, which would lower the zero-phonon line by as much. In our tests in GaN, this method's emission peaks were 0.15 to 0.9 eV too low.", "By this method an electron also traps itself in the perfect crystal, by 1.08 eV, so no more than the rest of its depth binds it to the defect.", "O₂ is taken as no richer than at 1000 K and 1 bar, and all else is at 0 K. With the Fermi level less than 3.85 eV above the valence-band top its energy is below zero, so it would form until it had pushed the Fermi level back.", "Only the nearest neighbours are listed, so longer bonds may be left out. HSE06 often makes so wide a gap too narrow, by a few tenths of an eV or, in the widest, by over 2 eV, so levels may lie further from one edge or both than is given, and one just inside the true gap may be missed. The edges' error also passes into the formation energies of charged states, and of those with a shallow or localised carrier."], "on_the_method": {"known_error": "Twenty donors' levels were 0.15 eV from measured ones on average, but the seven deeper than 0.1 eV were 0.4 off and the worst 1.4; formation energies were 0.5 eV off for Schottky and Frenkel pairs, nearly all in halides, and a like calculation of neutral oxygen vacancies was 0.8 eV off."}}, "run_times": {"this_property": ["Our DFT code, r²SCAN single point (32 atoms, 3×3×3 k-mesh): 8 s on 4 vCPUs (AMD EPYC).", "Our DFT code, HSE06 single point with band energies (32 atoms, 3×3×3 k-mesh, bands at 2 k-points): 2.4 min on 16 vCPUs (AMD EPYC).", "Our DFT code, r²SCAN single point with band energies (32 atoms, 54 k-points, bands at 4 k-points): 21 s on 4 vCPUs (Intel Xeon 6975P-C).", "Our DFT code, r²SCAN DFPT Γ-point phonons, permittivity and Born charges with their ground state (32 atoms, 3×3×3 k-mesh, further k-points of its own for the field's response): 65 s on 16 vCPUs (AMD EPYC).", "pydefect, finite-size charge corrections, 13 runs: 2 to 3 s each on 4 vCPUs (AMD EPYC), summing to 31 s.", "Its runs, timed or not, include those on the perfect crystal, and any on an element, but not those behind its hull of competing phases."]}}